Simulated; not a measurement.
{"formula": "Y2Pd3Ag2", "space_group": "C2/m", "property": "optical response and colour of a metal", "method": {"name": "r²SCAN", "program": "dft", "known_error": "In our tests on 21 metals, its reflectance near 633 nm missed the measured one by 4 percentage points in the median, but by 19 to 28 in copper, TiN and AuAl₂, and in an earlier test by 38 in VN."}, "notes": ["The spectrum is that of independent particles, without local fields or spin–orbit coupling. The free electrons' damping isn't calculated, but taken as 0.1 eV. The transitions between bands are smeared by 0.1 eV, and their lifetimes, which would smooth peaks and dips, are left out.", "A reflectance is a flat surface's at normal incidence, and the colour is that of its mirror reflection in daylight. They and ε are means over polarisations. The film is free-standing and has that mean ε, and the sunlight is AM1.5G. The sphere is far smaller than the wavelength, and a value for a range is a mean over photon energy.", "r²SCAN puts the filled d bands of Ag too high, so any transitions from them begin too low, in a true metal by some tenths of an eV.", "The lowest plasmon is taken as the first energy at which ε₁ rises through zero with an ε₂ under 2, or under 5 if that zero is sharp. The strongest peak of energy loss can lie far higher. Over 8 eV ε₁ often grazes zero, so the plasmon can be many eV wide, and another zero could have counted. Its energy hasn't been tested against measurement."], "structure": {"cell": {"a": 9.6, "b": 4.272, "c": 7.046, "beta": 107.73}, "sites": [["Y", "4i", 0.3718, 0, 0.2147], ["Pd", "2a", 0, 0, 0], ["Pd", "4i", 0.3352, 0, 0.7981], ["Ag", "4i", 0.123, 0, 0.4321]], "relaxed_in": "r²SCAN", "starting_structure": "a calculated one from the Alexandria database"}, "values": {"unscreened_plasma_energy_of_free_electrons_eV": 4.45, "least_unscreened_plasma_energy_over_polarisations_eV": 3.93, "polarisation_of_plasmon_and_onset": "in the direction in which the crystal conducts best", "lowest_plasmon_eV": 9.22, "interband_onset_eV": null, "reflectance_percent": {"450 nm": 43, "550 nm": 51, "633 nm": 55, "650 nm": 55}, "permittivity_at_633_nm": {"ε1": -4.4, "ε2": 13}, "interband_ε2": {"0.5 eV": 73, "0.75 eV": 45, "1 eV": 27, "1.25 eV": 22, "1.5 eV": 19, "2 eV": 12, "3 eV": 11, "5 eV": 6.6}, "plasmonic_quality_−ε1/ε2_at_633_nm": 0.35, "colour_CIELAB": {"L*": 76, "a*": 1, "b*": 8, "C*": 8}, "sunlight_absorbed_by_an_opaque_piece_percent": 40, "daylight_through_a_10_nm_film_percent": 36, "width_of_hyperbolic_range_eV": 0.0, "absorption_of_a_small_sphere_in_water_um2_per_um3": {"400 to 700 nm": 22, "700 to 1350 nm": 6.3}, "mean_interband_ε2_from_800_to_2500_nm": 33}, "ground_state": {"method": "r²SCAN", "program": "dft", "energy_above_hull_meV_per_atom": 59, "magnetic_order": "none"}, "notes_on_the_results": {"notes": ["The free electrons' plasma energy is 4.45 eV (5.0 at 44° from c, 4.3 along b and 3.9 at 26° from a). The plasmon is given for light polarised in the direction in which the crystal conducts best. With the transitions between bands, the lowest plasmon lies at 9.22 eV, where that polarisation's ε₁ rises through zero and ε₂, with the free electrons' part, is 1.7.", "For light polarised in the direction in which the crystal conducts best, the ε₂ of the transitions between bands is already over 1 at 0.3 eV, the lowest energy that is looked at, so no onset is given. A clear window, in which it stays under 1 just above the plasmon, is looked for only where the plasmon lies under 5 eV.", "At 633 nm, by axis, ε is −8.7 + 14i along b, −5.6 + 13i at 34° from c and 0.98 + 12i at 17° from a. Depending on the polarisation, the reflectance runs from 45 to 63%, a contrast of 19 points by the unrounded values.", "The absorption of a small sphere of it in water has no strong, clear peak between 0.5 and 5 eV, but rises to 75 μm² per μm³ by 5 eV. The sphere's plasmon needs ε₁ near −3.5 and a small ε₂.", "From 1.88 eV to 4.38 eV, ε₁ is negative for one polarisation and positive for another. But to count as hyperbolic it has to be larger in size than ε₂ in both, and no such range is 0.05 eV wide. Within that stretch it comes nearest at 2.59 eV, where ε is −2.2 + 8.7i along b and 2.7 + 11i at 31° from a."]}, "run_times": {"this_property": ["r²SCAN single point with independent-particle optics (7 atoms, 480 k-points, 240-point k-mesh for the optics, 125 bands, k·p interpolation between the k-points): 3.8 min on 4 vCPUs (Intel Xeon)."]}}